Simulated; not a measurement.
{"formula": "Sr2SnS4", "space_group": "Ama2", "property": "doping limits", "method": {"name": "r²SCAN+rVV10 supercells of the charged native defects, at one k-point, corrected for their size, and set against HSE06's band edges", "program": "VASP 6.6.1, with our DFT code for the band edges and the permittivity, and pydefect 0.10.1 for the correction", "known_error": "Where two crystals' limits differed by 0.75 eV or more, the one with the lower value had reached the higher measured carrier density in 26 of 26 p-type pairs, mostly against three oxides, and 36 of 47 n-type ones, and in wide gaps the limits can be too hopeful by 0.7 eV or more."}, "notes": ["The limits are from vacancies of Sr, Sn and S; the vacancy of a whole SnS₄ ion; interstitial Sr, Sn and S; the antisites S on Sr, S on Sn, Sr on S, Sn on Sr, Sr on Sn and Sn on S. Net charges are in brackets, with any spin. With its electrons paired, each is taken at its usual charges, or, if it has none, at growing charges of both signs, up to one that is too great for it, and beyond 4 only as far as its ions' full charges lead. Unpaired electrons are tried where one of those states has a level for them. A listed state needn't be the defect's stable one anywhere in the gap, and at a high charge may include carriers that the host traps beside it. No molecular ion was calculated as an interstitial. The supercell has 56 atoms, and its images lie 12.3 Å apart. There, at one mean-value k-point, away from Γ, VASP relaxed 91 defect structures with PBEsol, and then, with r²SCAN+rVV10, each defect's best at each charge that it held. A relaxation stops, often at its first step in the second functional, once it is predicted to gain under 4 meV more in the first or 8 meV in the second, and that gain is counted. One that runs out of steps may have up to 50 meV left. The size correction (after Kumagai and Oba) uses a static permittivity of 10.5 to 11.2 by axis.", "A limit is the Fermi level at which the first of these native defects costs nothing, and says nothing of whether a dopant dissolves or is shallow.", "The remaining notes are on the crystal's structure and ground state.", "The gap in r²SCAN+rVV10 is typically 20 to 30% too narrow, by our tests."], "caution": "Some of these results are doubtful; see the notes after them.", "structure": {"cell": {"a": 9.981, "b": 10.312, "c": 7.269}, "sites": [["Sr", "4a", 0, 0, 0], ["Sr", "4b", 0.25, 0.1912, 0.4607], ["Sn", "4b", 0.25, 0.2773, 0.9725], ["S", "4b", 0.25, 0.0701, 0.8145], ["S", "4b", 0.25, 0.4396, 0.7378], ["S", "8c", 0.0546, 0.2742, 0.1646]], "relaxed_in": "r²SCAN+rVV10", "starting_structure": "a measured one from the Crystallography Open Database"}, "values": {"host_band_gap_eV": 3.61, "p_type_limit_above_valence_band_eV": 0.96, "n_type_limit_below_conduction_band_eV": 1.12, "growth_for_these_limits": "the best for each doping"}, "ground_state": {"method": "r²SCAN+rVV10", "program": "our DFT code", "energy_above_hull_meV_per_atom": 20, "magnetic_order": "none"}, "notes_on_the_results": {"notes": ["Aligned by the mean electrostatic potential, HSE06's valence-band top lies 0.39 eV below r²SCAN+rVV10's, and its conduction-band bottom 0.17 eV above r²SCAN+rVV10's, whose gap is 3.05 eV with the supercell's settings. These values leave out spin–orbit coupling, which narrows the ground state's gap by 0.02 eV. The chemical potentials are bounded by the crystal's competing phases, calculated in our DFT code with r²SCAN+rVV10 at 0 K. Any lower form of its own formula is ignored. These energies put the crystal 20 meV per atom above its competing phases of other formulas, which is within the functional's error, so it is taken as level with them, which narrows the chemical potentials' range or fixes them.", "p-type limit: 0.96 eV, counted from the valence-band top into the gap. With the Fermi level there, interstitial Sr (2+) costs nothing. This is with chemical potentials, counted from the elements at 0 K, of −4.69 eV for Sr, −1.14 eV for Sn and −0.29 eV for S, in equilibrium with solid SrS from the Materials Project, solid SrSnS₃ from the Materials Project and solid Sr₂SnS₅ (structure by analogy). The limit depends on how stable solid Sr₂SnS₅ really is, for which only a predicted structure was used.", "In that growth, with the Fermi level at the valence-band top, the formation energies, in the order in which the donors would pin it, are −1.91 eV for interstitial Sr (2+), −1.51 eV for interstitial Sn (2+), −1.52 eV for interstitial Sn (3+, spin 1/2), −0.98 eV for Sn on Sr (2+), −1.88 eV for interstitial Sn (4+), −0.90 eV for the S vacancy (2+), −1.67 eV for Sr on S (4+), −1.11 eV for Sr on S (3+, spin 1/2), −0.72 eV for Sr on S (2+), −0.13 eV for Sn on Sr (+, spin 1/2), −0.01 eV for S on Sn (2+), 0.15 eV for the SnS₄ vacancy (4+), 1.16 eV for S on Sr (4+), 1.10 eV for S on Sr (3+, spin 1/2), 1.58 eV for the SnS₄ vacancy (3+, spin 1/2), 1.43 eV for S on Sr (2+), 0.80 eV for interstitial Sn (+, spin 1/2), 0.97 eV for the S vacancy (+, spin 1/2), 1.17 eV for S on Sn (+, spin 1/2) and 1.62 eV for S on Sr (+, spin 1/2). Where a defect costs more at a greater charge, by these energies it never takes that charge with the Fermi level in the gap. Interstitial Sr (2+) has 8 S at 2.90 to 3.42 Å.", "n-type limit: 1.12 eV, counted from the conduction-band bottom into the gap. With the Fermi level there, the Sr vacancy (2−) costs nothing. This is with chemical potentials, counted from the elements at 0 K, of −4.33 eV for Sr, −0.42 eV for Sn and −0.65 eV for S, in equilibrium with solid SrS from the Materials Project, solid SrSnS₃ from the Materials Project and solid SrSnS₂ (structure by analogy). The limit depends on how stable solid SrSnS₂ really is, for which only a predicted structure was used.", "In that growth, with the Fermi level at the conduction-band bottom, the formation energies, in the order in which the acceptors would pin it, are −2.24 eV for the Sr vacancy (2−), −1.30 eV for interstitial S (2−), −0.99 eV for S on Sr (2−), −1.77 eV for S on Sr (4−), −1.07 eV for interstitial S (3−, spin 1/2), −1.31 eV for the Sn vacancy (4−), −0.21 eV for Sr on Sn (2−), −0.20 eV for the S vacancy (2−), −0.09 eV for the Sn vacancy (3−, spin 1/2), 0.47 eV for interstitial S (−, spin 1/2), 0.67 eV for the S vacancy (−, spin 1/2), 1.46 eV for Sn on S (2−), 0.74 eV for S on Sr (−, spin 1/2), 0.82 eV for the Sr vacancy (−, spin 1/2), 3.01 eV for Sr on S (2−), 2.00 eV for Sn on S (−, spin 1/2) and 2.25 eV for Sr on Sn (−, spin 1/2). Where a defect costs more at a greater charge, by these energies it never takes that charge with the Fermi level in the gap. For a lower form of Sr on S (2−), Sr on S (4−), Sr on S (−) and a lower form of Sn on S (2−) there is only a rough estimate from PBEsol, by which each would pin the Fermi level later. Around the Sr vacancy (2−), its 7 nearest S (at first 2.86 to 3.40 Å away) move by up to 0.2 Å outwards and 0.2 Å inwards.", "HSE06 often falls short in a gap this wide. DD-RSH-CAM, a hybrid whose exact exchange follows the crystal's screening in r²SCAN, puts the band edges 4.3 eV apart, by our DFT code and without spin–orbit coupling. With its edges in place of HSE06's, the same defects would give a p-type limit of 1.34 eV and an n-type limit of 1.44 eV. In our tests on four oxides and nitrides, published n-type limits lay within about 0.2 eV of DD-RSH-CAM's, and three p-type ones between the two hybrids'.", "S on Sr (3−) and S on Sr (5−) are left out, since each doesn't hold that charge here, and gives electrons to the conduction band or to distant atoms. Whether a defect holds a charge was tested only in PBEsol or r²SCAN, so a state that is left out might be held with the Fermi level between r²SCAN's band edge and HSE06's. A hole or an electron in a wide orbital that is made of a band's own states is taken to move with that band's edge from r²SCAN to HSE06. The formation energies above include that change, which is 0.39 eV for the Sr vacancy (−, spin 1/2)."]}, "run_times": {"this_property": ["Our DFT code, r²SCAN single point, 2 runs (14 atoms): 14 s (32 k-points) and 26 s (108 k-points) on 4 vCPUs (AMD EPYC).", "Our DFT code, r²SCAN single point with band energies (14 atoms, 32 k-points, bands at 55 k-points): 16 s on 16 vCPUs (AMD EPYC).", "Our DFT code, r²SCAN single point with band energies (14 atoms, 32 k-points, bands at 15 k-points): 21 s on 4 vCPUs (AMD EPYC).", "Our DFT code, HSE06 single point with band energies (14 atoms, 18 k-points, bands at 2 k-points): 54 s on 16 vCPUs (AMD EPYC).", "Our DFT code, r²SCAN single point with band energies (14 atoms, 63 k-points, bands at 4 k-points): 15 s on 4 vCPUs (AMD EPYC).", "Our DFT code, r²SCAN DFPT Γ-point phonons, permittivity and Born charges with their ground state (14 atoms, 32 k-points, further k-points of its own for the field's response): 35 s on 16 vCPUs (AMD EPYC).", "pydefect, finite-size charge corrections, 128 runs: 1 to 4 s each on 4 vCPUs, summing to 4.6 min.", "Our DFT code, r²SCAN DFPT permittivity and Born charges with their ground state (14 atoms, 32 k-points, further k-points of its own for the field's response): 15 s on 16 vCPUs (AMD EPYC).", "Our DFT code, RPA@r²SCAN dielectric matrix at one q-point with its ground state (14 atoms, 3 k-points, 1,560 empty bands, 150 eV screening cutoff): 67 s on 16 vCPUs (AMD EPYC).", "Our DFT code, DD-RSH-CAM single point (14 atoms, 18 k-points): 62 s on 16 vCPUs (AMD EPYC).", "Our DFT code, DD-RSH-CAM's screened stand-in single point with band energies (14 atoms, 18 k-points, bands at 2 k-points): 53 s on 16 vCPUs (AMD EPYC).", "Its runs, timed or not, include those on the perfect crystal, and any on an element, but not those behind its hull of competing phases."]}}